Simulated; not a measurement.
{"material": "amorphous Hf₄₈La₃₇Al₁₅ oxide", "family": "amorphous high-κ oxides", "design": {"base": "Hf", "second": "La", "second_percent": 37, "third": "Al", "third_percent": 15, "fourth": null, "fourth_percent": 0, "nitrogen": 0}, "nominal_atomic_percent": {"Al": 5.47, "Hf": 17.52, "La": 13.5, "O": 63.5}, "method": "One cell of this glass, which learned potentials quenched from the melt and DFT then relaxed. One cell's values scatter about the glass's. Springs kept the hot anions from pairing. So fast a quench leaves more disorder than a real glass has, and the composition may really crystallise or unmix. VASP then calculated the cells in r²SCAN+rVV10 at one k-point, without spin. A cell counts as relaxed if no force is over 0.15 eV/Å. A learned potential proposes how the ions follow a strain or a field, and directions in which it slides are pinned. That can leave one cell's modulus a fifth too high. The moduli are Voigt's averages, an upper bound. Neighbours are counted within 1.32 times the cation's usual distance to its three nearest anions, and their means are over the cations. The mean bond length averages each kind of bond's median. The formation energy is from the elements' crystals and molecules, whose runs had their own cutoff and k-meshes, with no correction. The electrons' responses are plain r²SCAN's. The spectrum is of independent electrons on a finer mesh, with the empty bands raised by HSE06's shift. Tauc's line is fitted where α is 30,000 to 200,000 per cm, and no gap is given where it ends well below the cells' lowest transitions. The index is at 633 nm, from ε∞ in a finite field, with that spectrum's dispersion.", "check_against_measurements": {"summary": "Against measurements on dense films and bulk glasses of oxides and oxynitrides, this method's mean error, and its root-mean-square error in a change, were: density 1% low and 5% (45 cases); Young's modulus 18% low and 21% (29 cases); index 1% high and 3% (34 cases); dielectric constant κ 3% low and 37% (76 cases); Tauc gap 13% low and 23% (31 cases, and 1 with no value). Over amorphous materials of all sorts, they were 1% high and 2% for 50 bond lengths, and 1% high and 13% for 53 coordination numbers. No formation energy or thermal conductivity was compared.", "properties": {"density": {"bar": "met", "least_change_taken_as_resolved": "12%"}, "Young's modulus": {"bar": "missed, with an error in a change of 21% (23% among films), against a bar of 11% and 64% for predicting no change", "least_change_taken_as_resolved": "26%"}, "refractive index": {"bar": "missed, with an error in a change of 4.1% among films, against a bar of 3.5% and 19% for predicting no change", "least_change_taken_as_resolved": "7%"}, "dielectric constant κ": {"bar": "missed, with an error in a change of 37% (45% among films), against a bar of 15% and 90% for predicting no change", "least_change_taken_as_resolved": "57%"}, "Tauc gap": {"bar": "missed, with an error in a change of 23%, against a bar of 9% and 39% for predicting no change", "least_change_taken_as_resolved": "26%"}, "mean bond length": {"bar": "missed, with an error in a change of 2.7% among films, against a bar of 2% and 22% for predicting no change", "least_change_taken_as_resolved": "4%"}, "mean coordination number": {"bar": "missed, with an error in a change of 13% (15% among films), against a bar of 10% and 69% for predicting no change", "least_change_taken_as_resolved": "17%"}}}, "known_limit": "In the comparison with measurements, five of nine films with much La or Zr had a calculated κ of 1.6 to 1.8 times the measured one, though two of LaLuO₃ had a third too little. So a rise in κ that comes from adding either may not be real.", "atoms_in_the_cell": {"Al": 5, "Hf": 17, "La": 13, "O": 61}, "density_g_per_cm3": 7.405, "youngs_modulus_gpa": 102.146, "mean_coordination": 6.171, "mean_bond_length_angstrom": 2.212, "formation_energy_ev_per_atom": -3.689, "static_dielectric_constant": 18.78, "refractive_index": 2.018, "tauc_gap_ev": 5.464, "bulk_modulus_gpa": 101.357, "shear_modulus_gpa": 38.342, "electronic_dielectric_constant": 3.962, "hse06_gap_between_levels_at_gamma_ev": 5.31, "failures": [], "structure_from_the_learned_potential": {"cubic_cell_side_angstrom": 11.068, "positions_angstrom": {"Al": [[2.133, 1.84, 4.853], [4.643, 3.554, 10.336], [4.283, 3.505, 6.792], [3.898, 6.625, 5.604], [7.399, 4.614, 10.875]], "Hf": [[1.27, 5.339, 7.152], [2.635, 5.395, 0.387], [10.66, 1.249, 2.612], [7.632, 1.893, 5.092], [7.683, 9.938, 8.033], [2.385, 2.228, 8.916], [10.428, 3.686, 5.314], [2.531, 2.402, 1.376], [8.426, 3.993, 2.9], [4.296, 7.84, 3.138], [6.847, 5.511, 5.546], [11.045, 7.377, 10.922], [1.867, 9.624, 4.409], [2.741, 8.698, 0.708], [7.067, 8.852, 4.953], [10.221, 9.072, 2.467], [1.284, 5.82, 3.192]], "La": [[6.056, 0.355, 2.355], [5.213, 6.668, 8.641], [8.891, 6.13, 8.393], [7.06, 8.165, 0.493], [10.511, 3.853, 0.035], [10.578, 0.456, 6.947], [2.019, 8.665, 8.24], [7.222, 2.64, 8.407], [4.687, 3.857, 3.361], [4.675, 10.843, 9.906], [10.245, 7.92, 5.646], [10.861, 10.844, 10.517], [4.813, 0.236, 6.315]], "O": [[2.457, 10.184, 10.508], [8.625, 4.064, 9.696], [0.722, 1.542, 0.855], [3.063, 9.416, 2.67], [9.162, 11.039, 8.845], [0.136, 10.504, 3.664], [2.974, 6.623, 7.142], [3.397, 5.97, 4.025], [0.002, 8.806, 9.483], [2.092, 7.217, 10.446], [0.602, 1.418, 8.914], [1.474, 1.885, 3.224], [8.784, 1.877, 6.731], [7.563, 8.316, 9.11], [6.399, 10.418, 0.377], [0.528, 5.837, 1.198], [6.139, 9.37, 6.645], [5.588, 7.206, 4.973], [9.661, 10.817, 1.615], [3.318, 8.33, 5.023], [6.962, 2.477, 3.204], [8.325, 4.064, 5.128], [4.703, 8.077, 1.05], [2.755, 0.196, 5.049], [10.608, 5.827, 9.812], [8.325, 5.001, 1.222], [6.329, 3.248, 10.684], [8.762, 8.625, 3.751], [6.789, 6.142, 10.312], [4.76, 3.085, 8.489], [2.101, 4.182, 2.296], [0.753, 8.91, 1.15], [1.775, 3.721, 10.608], [8.816, 9.687, 6.37], [4.115, 4.022, 1.005], [5.955, 9.079, 3.228], [4.286, 8.714, 8.959], [10.438, 4.511, 7.134], [6.649, 5.108, 3.508], [8.017, 7.082, 5.926], [0.871, 9.52, 6.222], [2.502, 3.753, 7.59], [0.706, 2.227, 5.82], [1.074, 5.108, 5.216], [2.723, 6.851, 1.933], [4.0, 5.237, 9.936], [3.248, 0.661, 8.021], [6.311, 0.367, 8.291], [7.051, 5.04, 7.531], [9.439, 2.63, 1.709], [5.996, 2.488, 6.148], [4.112, 1.639, 2.366], [3.608, 1.953, 10.58], [9.582, 2.032, 4.199], [0.564, 7.79, 3.695], [3.561, 2.746, 5.31], [9.397, 8.015, 0.879], [0.287, 7.037, 7.448], [6.886, 0.059, 4.703], [4.834, 5.076, 6.12], [10.326, 4.746, 3.529]]}}, "structure_relaxed_by_dft": {"cubic_cell_side_angstrom": 11.01, "positions_angstrom": {"Al": [[2.102, 1.833, 4.854], [4.64, 3.483, 10.306], [3.99, 3.636, 6.869], [3.76, 6.579, 5.655], [7.388, 4.598, 10.818]], "Hf": [[1.025, 5.426, 7.459], [2.688, 5.346, 0.455], [10.593, 1.217, 2.566], [7.656, 1.859, 4.989], [7.622, 9.911, 7.955], [2.356, 2.204, 8.929], [10.387, 3.726, 5.33], [2.528, 2.354, 1.41], [8.414, 3.984, 2.865], [4.264, 7.704, 3.165], [6.775, 5.486, 5.532], [0.12, 7.253, 10.773], [1.874, 9.602, 4.325], [2.804, 8.634, 0.695], [7.011, 8.814, 4.925], [10.172, 8.948, 2.358], [1.254, 5.732, 3.255]], "La": [[5.982, 0.291, 2.363], [5.146, 6.662, 8.633], [8.801, 6.221, 8.4], [7.031, 8.04, 0.599], [10.538, 3.744, 10.962], [10.543, 0.46, 6.944], [2.051, 8.746, 8.116], [7.229, 2.719, 8.261], [4.683, 3.789, 3.397], [4.697, 10.828, 9.839], [10.184, 7.877, 5.507], [10.816, 10.745, 10.464], [4.794, 0.413, 6.292]], "O": [[2.477, 10.183, 10.518], [8.651, 4.147, 9.645], [0.729, 1.501, 0.851], [3.124, 9.362, 2.638], [9.113, 10.974, 8.794], [0.143, 10.406, 3.542], [2.848, 6.62, 7.214], [3.332, 5.853, 4.085], [0.08, 8.735, 9.395], [2.202, 7.159, 10.392], [0.514, 1.53, 8.958], [1.444, 1.87, 3.229], [8.801, 1.914, 6.645], [7.501, 8.288, 9.037], [6.308, 10.254, 0.406], [0.559, 5.709, 1.102], [6.051, 9.394, 6.594], [5.491, 7.163, 5.013], [9.595, 10.721, 1.541], [3.205, 8.234, 5.011], [6.956, 2.452, 3.125], [8.289, 4.081, 5.054], [4.702, 7.805, 1.077], [2.786, 0.21, 4.991], [0.026, 5.683, 9.432], [8.268, 5.044, 1.226], [6.349, 3.221, 10.544], [8.666, 8.568, 3.612], [6.78, 6.119, 10.243], [4.63, 2.977, 8.409], [2.144, 4.138, 2.327], [0.795, 8.779, 1.073], [1.862, 3.625, 10.619], [8.742, 9.662, 6.288], [4.169, 3.957, 1.042], [5.927, 8.946, 3.182], [4.273, 8.706, 8.993], [10.199, 4.568, 7.122], [6.58, 5.112, 3.492], [7.957, 7.056, 5.879], [0.855, 9.55, 6.117], [2.33, 3.792, 7.648], [0.693, 2.228, 5.825], [0.95, 5.199, 5.336], [2.671, 6.794, 1.991], [4.017, 5.144, 9.897], [3.098, 0.571, 7.985], [6.313, 0.456, 8.227], [7.026, 5.068, 7.516], [9.402, 2.628, 1.635], [6.074, 2.51, 6.014], [4.091, 1.603, 2.447], [3.643, 1.893, 10.568], [9.57, 2.064, 4.124], [0.536, 7.727, 3.583], [3.507, 2.744, 5.394], [9.425, 7.876, 0.728], [0.151, 7.184, 7.349], [6.859, 0.033, 4.635], [4.747, 5.105, 6.236], [10.318, 4.721, 3.473]]}}, "run_times": ["melt and quench on the learned potential PET-MAD-S 1.6 (with VASP's single points, to correct its pressure), 6 runs (96 to 104 atoms): 7,357 to 12,151 s each on 4 vCPUs (AMD EPYC).", "r²SCAN+rVV10 relaxation in VASP, 6 runs (96 to 104 atoms): 621 to 2,194 s each on 16 vCPUs (AMD EPYC, Intel Xeon).", "r²SCAN response to a field in VASP, 4 runs (96 to 104 atoms): 1,416 to 3,282 s each on 16 vCPUs (AMD EPYC, Intel Xeon).", "r²SCAN+rVV10 force constants in VASP, 4 runs (96 to 104 atoms): 883 to 1,784 s each on 16 vCPUs (AMD EPYC, Intel Xeon).", "r²SCAN+rVV10 elastic constants in VASP, 6 runs (96 to 104 atoms): 1,589 to 5,209 s each on 16 vCPUs (AMD EPYC, Intel Xeon).", "HSE06 levels in VASP, 4 runs (96 to 104 atoms): 322 to 512 s each on 16 vCPUs (AMD EPYC, Intel Xeon).", "r²SCAN optical spectrum in VASP, 4 runs (96 to 104 atoms): 1,079 to 1,637 s each on 16 vCPUs (AMD EPYC, Intel Xeon)."]}